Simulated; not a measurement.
{"formula": "C14H11ClF3N", "space_group": "P-1", "property": "band gap under pressure", "method": {"name": "r²SCAN+rVV10, from cells of slightly less and more volume with the shape and atoms relaxed, at 0 K", "program": "dft", "known_error": "In our tests of r²SCAN on nine mostly stiff crystals without moments, the gap's dE/d ln V was on average 1.0 eV from the measured one and its dE/dP 7 meV per GPa, though a soft crystal's error per GPa can be many times that."}, "notes": ["Its molecules, chains or layers are only weakly bound to one another, so the modulus, and any slope per GPa, is rough.", "The remaining notes are on the crystal's structure and ground state.", "In a crystal of molecules, the gap in r²SCAN+rVV10 was typically 35 to 45% narrower than by G₀W₀ in our tests."], "caution": "Some of these results are doubtful; see the notes after them.", "values": {"gap_slope_with_pressure_meV_per_GPa": -34.7, "gap_slope_with_log_volume_eV": 0.39, "least_direct_gap_slope_with_log_volume_eV": 0.03, "hydrostatic_bulk_modulus_GPa": 11.1}, "structure": {"cell": {"a": 4.919, "b": 7.336, "c": 16.857, "alpha": 91.68, "beta": 91.49, "gamma": 93.91}, "sites": [["C", "2i", 0.0345, 0.2205, 0.31], ["C", "2i", 0.0253, 0.4267, 0.6319], ["C", "2i", 0.0707, 0.5756, 0.1095], ["C", "2i", 0.0617, 0.9471, 0.1274], ["C", "2i", 0.1202, 0.3315, 0.9306], ["C", "2i", 0.1575, 0.4656, 0.4054], ["C", "2i", 0.1458, 0.6717, 0.7276], ["C", "2i", 0.1856, 0.2884, 0.3767], ["C", "2i", 0.1822, 0.4936, 0.6985], ["C", "2i", 0.2545, 0.8599, 0.1696], ["C", "2i", 0.2618, 0.6693, 0.1619], ["C", "2i", 0.3655, 0.1668, 0.4205], ["C", "2i", 0.3758, 0.3791, 0.7357], ["C", "2i", 0.4559, 0.5637, 0.203], ["H", "2i", 0.057, 0.0823, 0.2879], ["H", "2i", 0.0454, 0.0932, 0.1288], ["H", "2i", 0.0668, 0.4286, 0.101], ["H", "2i", 0.0484, 0.289, 0.6089], ["H", "2i", 0.2761, 0.5191, 0.4569], ["H", "2i", 0.2662, 0.079, 0.95], ["H", "2i", 0.2578, 0.7259, 0.7805], ["H", "2i", 0.2766, 0.3958, 0.9703], ["H", "2i", 0.4035, 0.9421, 0.206], ["H", "2i", 0.3819, 0.2415, 0.7101], ["H", "2i", 0.4606, 0.4248, 0.1792], ["N", "2i", 0.1212, 0.1495, 0.9204], ["Cl", "2i", 0.4147, 0.7861, 0.937], ["F", "2i", 0.2399, 0.0928, 0.4835], ["F", "2i", 0.4388, 0.0253, 0.3745], ["F", "2i", 0.4032, 0.7436, 0.5507]], "relaxed_in": "r²SCAN+rVV10", "starting_structure": "a measured one from the Crystallography Open Database"}, "ground_state": {"method": "r²SCAN+rVV10", "program": "dft", "energy_above_hull_meV_per_atom": 221, "band_gap_eV": 2.2, "magnetic_order": "none"}, "notes_on_the_results": {"notes": ["With 2% less and more volume (steps of 0.02 in ln V), and the shape and atoms relaxed, the pressure changes by +0.24 and −0.20 GPa, which is a bulk modulus of 11.1 GPa. Each 1% of volume changes a by 0.34%, b by 0.39% and c by 0.24%, and the angles too.", "The r²SCAN+rVV10 gap changes by −7 meV when squeezed and by +8 meV when stretched, so dE/d ln V is 0.39 eV and dE/dP is −34.7 meV per GPa.", "The least direct gap changes by 0 meV when squeezed and by +2 meV when stretched, so its dE/d ln V is 0.03 eV and its dE/dP is −2.9 meV per GPa. The two sides differ, so that slope is rough.", "A slope of under 1 eV in the volume is within the method's error, so even its sign is unsure.", "The remaining notes are on the crystal's structure and ground state.", "Its volume ends 5% smaller than in the measured structure from which it began. The calculation leaves out thermal and zero-point expansion."]}, "run_times": {"this_property": ["r²SCAN+rVV10 relaxation in a fixed cell, 11 runs (60 atoms, 70 k-points): from 33 s (1 step) to 3.2 min (11 steps) on 16 vCPUs, summing to 14 min.", "r²SCAN+rVV10 single point with band energies, 3 runs (60 atoms, 18 k-points, bands at 36 k-points): 18 to 33 s each on 16 vCPUs (Intel Xeon), summing to 74 s.", "Together these used 4.1 vCPU-hours."]}}